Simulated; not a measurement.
{"formula": "HgUBr6", "space_group": "P-1", "property": "electric field gradients and quadrupole couplings", "method": {"name": "r²SCAN+U (U = 1 eV on uranium)", "program": "dft", "known_error": "These runs use the DFT code's usual PAW data, as the ground state did."}, "notes": ["The gradients are for atoms at rest. Vzz is the tensor's principal value of largest size. A coupling is the size of eQVzz/h, for the isotope's tabulated quadrupole moment Q (Stone, IAEA, INDC(NDS)-0833, 2021). A site's number counts its element's sites in the structure's order.", "Spin–orbit coupling is left out, which can move the gradients at and beside Hg and U. In our tests it moved some heavy elements' by next to nothing, and Bi's in Bi₂Se₃ by over half.", "We haven't compared a gradient at Hg with measurement, so the known error doesn't cover it.", "The gradients are those of the magnetic state, whose order, uneven filling of the orbitals or slight distortion can give a site a gradient or an asymmetry that the structure's symmetry forbids. Where it makes a site's atoms differ, the largest is given. An NQR line leaves out the hyperfine field of that order, which would split it.", "The remaining notes are on the crystal's structure and ground state.", "The ground state's moments on uranium are the spins alone, without the orbital moments that spin–orbit coupling brings. The real moments on uranium, and their order, may be quite different, or they may vanish.", "In our tests on UO₂, CeO₂ and CeF₃, the gap in r²SCAN+U was about 1 to 3 eV too narrow (against the measured gaps in Chen and Kaltsoyannis, J. Phys. Chem. C 126, 11426, 2022; Lukens et al., Chemical Science, 2023; and Itoh et al., Journal of Luminescence, 2009).", "With spin–orbit coupling a gap in r²SCAN+U is usually too narrow, so it needn't be nearer the real one than the gap without.", "r²SCAN+U can choose the wrong magnetic order, or give one to a crystal that really has none."], "caution": "The crystal's structure or ground state is in some doubt; see the notes after the results.", "values": {"sites": {"Hg": {"Vzz_1e21_V_per_m2": -31.1, "asymmetry": 0.13, "Vzz_axis": "towards a neighbouring Br", "isotope": "201Hg", "quadrupole_coupling_size_MHz": 291, "highest_NQR_line_MHz": 146}, "U": {"Vzz_1e21_V_per_m2": null}, "Br1": {"Vzz_1e21_V_per_m2": 38.2, "asymmetry": 0.38, "isotope": "79Br", "quadrupole_coupling_size_MHz": 285, "highest_NQR_line_MHz": 146}, "Br2": {"Vzz_1e21_V_per_m2": 13.3, "asymmetry": 0.27, "isotope": "79Br", "quadrupole_coupling_size_MHz": 99.5, "highest_NQR_line_MHz": 50.3}, "Br3": {"Vzz_1e21_V_per_m2": 14.8, "asymmetry": 0.43, "isotope": "79Br", "quadrupole_coupling_size_MHz": 110, "highest_NQR_line_MHz": 56.9}}}, "structure": {"cell": {"a": 6.785, "b": 7.021, "c": 7.371, "alpha": 93.69, "beta": 112.77, "gamma": 118.13}, "sites": [["Hg", "1a", 0, 0, 0], ["U", "1g", 0, 0.5, 0.5], ["Br", "2i", 0.17, 0.9342, 0.76], ["Br", "2i", 0.1796, 0.7383, 0.2596], ["Br", "2i", 0.4697, 0.5754, 0.743]], "relaxed_in": "r²SCAN+U (U = 1 eV on uranium)", "starting_structure": "a calculated one from the Alexandria database"}, "ground_state": {"method": "r²SCAN+U", "program": "dft", "energy_above_hull_meV_per_atom": 49, "magnetic_order": "antiferromagnetic", "kind_of_order_is_decided_in_this_method": false}, "notes_on_the_results": {"notes": ["In 10²¹ V/m², Vzz comes out as +12.4 (asymmetry 0.20) at U. That isn't given as a value, since the f shell may be partly filled, and this calculation can't be relied on for which of its orbitals are filled.", "The remaining notes are on the crystal's structure and ground state.", "The crystal's relaxation began in space group R-3 with 8 atoms in the primitive cell, and didn't keep that symmetry.", "The magnetic order is undecided, since the orders that were compared may have ended in different structures or states.", "Against the structure on which the magnetic orders were first compared, the lowest one's relaxation strains the crystal by up to 6.1% and shifts atoms by up to 0.17 Å.", "The electrons with a U may settle in several states, and this is the lowest that a search found in this cell. An order of f orbitals can distort a crystal far more here than it really does."]}, "run_times": {"this_property": ["r²SCAN+U single point with electric field gradients (16 atoms, 80 k-points, spin-polarised): 1.9 min on 16 vCPUs (Intel Xeon)."]}}